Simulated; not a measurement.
{"formula": "TiFeP", "space_group": "Pnma", "property": "electric field gradients and quadrupole couplings", "method": {"name": "r²SCAN", "program": "dft", "known_error": "In our tests on 74 crystals, none a known magnet or with a U, 83 quadrupole couplings lay typically 10% from the measured ones, but small ones can be far off, and in four salts with nearly degenerate d orbitals Fe's Mössbauer splittings were mostly 1.6 to 3 times too large."}, "notes": ["The gradients are for atoms at rest. Vzz is the tensor's principal value of largest size. A coupling is the size of eQVzz/h, for the isotope's tabulated quadrupole moment Q (Stone, IAEA, INDC(NDS)-0833, 2021).", "The gradients are those of the magnetic state, whose order, uneven filling of the orbitals or slight distortion can give a site a gradient or an asymmetry that the structure's symmetry forbids. Where it makes a site's atoms differ, the largest is given. An NQR line leaves out the hyperfine field of that order, which would split it.", "The remaining notes are on the crystal's structure and ground state.", "r²SCAN puts the magnetic metals Cr, Fe and Co too low in energy beside many of their compounds, so one that has been made can seem unstable, most of all where that element is among its competing phases.", "r²SCAN can give a metal moments that are too large, or that the real one lacks, and can choose the wrong order."], "caution": "Some of these results are doubtful; see the notes after them.", "structure": {"cell": {"a": 6.115, "b": 3.433, "c": 7.19}, "sites": [["Ti", "4c", 0.0344, 0.25, 0.1691], ["Fe", "4c", 0.1356, 0.25, 0.5634], ["P", "4c", 0.2604, 0.25, 0.8688]], "relaxed_in": "r²SCAN", "starting_structure": "a calculated one from the Materials Project"}, "values": {"sites": {"Ti": {"Vzz_1e21_V_per_m2": -1.18, "asymmetry": 0.72, "Vzz_axis": "at 85° to its shortest bond (to P)", "isotope": "49Ti", "quadrupole_coupling_size_MHz": 7.08, "highest_NQR_line_MHz": 1.43}, "Fe": {"Vzz_1e21_V_per_m2": 0.76, "asymmetry": 0.68}, "P": {"Vzz_1e21_V_per_m2": 1.15, "asymmetry": 0.75}}}, "ground_state": {"method": "r²SCAN", "program": "dft", "energy_above_hull_meV_per_atom": 16, "magnetic_order": "antiferromagnetic"}, "notes_on_the_results": {"notes": ["At Fe and P, a coarser mesh of k-points may change the gradient by up to a quarter, or by 0.04 × 10²¹ V/m² where it is small.", "The remaining notes are on the crystal's structure and ground state.", "The crystal lies 16 meV per atom above another structure of this formula, one from the Materials Project in space group P-62m."]}, "run_times": {"this_property": ["r²SCAN single point with electric field gradients, 2 runs (12 atoms, spin-polarised): 57 s (588 k-points) and 1.7 min (1,248 k-points) on 16 vCPUs (AMD EPYC)."]}}